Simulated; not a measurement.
{"formula": "FeCr2O4", "space_group": "I4_1/amd", "property": "band gap and magnetic moments under pressure", "method": {"name": "r²SCAN+U (U = 2.5 eV on Fe and 1 eV on Cr), from cells of slightly less and more volume with the shape and atoms relaxed, at 0 K", "program": "dft", "known_error": "In our tests of r²SCAN on nine mostly stiff crystals without moments, the gap's dE/d ln V was on average 1.0 eV from the measured one and its dE/dP 7 meV per GPa, though a soft crystal's error per GPa can be many times that, and those tests say nothing of a magnet's slopes."}, "notes": ["The remaining notes are on the crystal's structure and ground state.", "In our tests on oxides, the gap in r²SCAN with a U missed measured ones by 0.5 eV on average, and was about as often too wide as too narrow.", "r²SCAN+U can choose the wrong magnetic order, or give one to a crystal that really has none.", "With a U, an order of the d orbitals can distort a crystal far more than it really does."], "caution": "Some of these results are doubtful; see the notes after them.", "structure": {"origin_choice": 2, "cell": {"a": 5.895, "c": 8.522}, "sites": [["Fe", "4a", 0, 0.75, 0.125], ["Cr", "8d", 0, 0, 0.5], ["O", "16h", 0, 0.0228, 0.2658]], "relaxed_in": "r²SCAN+U (U = 2.5 eV on Fe and 1 eV on Cr)", "starting_structure": "a measured one from the Crystallography Open Database"}, "values": {"gap_slope_with_pressure_meV_per_GPa": -0.8, "gap_slope_with_log_volume_eV": 0.16, "least_direct_gap_slope_with_log_volume_eV": 0.29, "log_moment_slope_with_log_volume": 0.23, "hydrostatic_bulk_modulus_GPa": 193}, "measured": ["Measured on Cr2FeO4 (Fd-3m): bulk modulus 203.7 GPa (298 K, adiabatic)."], "ground_state": {"method": "r²SCAN+U", "program": "dft", "energy_above_hull_meV_per_atom": 0, "band_gap_eV": 1.97, "magnetic_order": "ferrimagnetic"}, "notes_on_the_results": {"notes": ["With 2% less and more volume (steps of 0.02 in ln V), and the shape and atoms relaxed, in the same magnetic order, the pressure changes by +4.03 and −3.70 GPa, which is a bulk modulus of 193 GPa. Each 1% of volume changes a by 0.36% and c by 0.27%.", "The r²SCAN+U gap changes by −3 meV when squeezed and by +3 meV when stretched, so dE/d ln V is 0.16 eV and dE/dP is −0.8 meV per GPa.", "The least direct gap changes by −5 meV when squeezed and by +6 meV when stretched, so its dE/d ln V is 0.29 eV and its dE/dP is −1.5 meV per GPa.", "The integral of the spin density's size, which is 1.40 μB per atom, changes by −0.46% when squeezed and by +0.46% when stretched, so d ln m/d ln V is 0.23. The net moment doesn't change.", "A slope of under 1 eV in the volume is within the method's error, so even its sign is unsure.", "The remaining notes are on the crystal's structure and ground state.", "The crystal's relaxation began in space group Fd-3m with 14 atoms in the primitive cell, and didn't keep that symmetry.", "Learned potentials relaxed some other structures of this formula and put them higher, and DFT didn't calculate them, so one may still be lower.", "The lowest calculated mixture of competing phases rests on the fitted energy of Fe, with which that metal's compounds are usually off by 0.1 eV for each of its atoms, and seldom by over 0.3. Alloys and other metal-rich compounds of Fe are left out in r²SCAN+U, and one of them might lower the mixture."]}, "run_times": {"this_property": ["r²SCAN+U relaxation in a fixed cell, 5 runs (14 atoms, 245 k-points, spin-polarised): from 12 s (1 step) to 40 s (3 steps) on 16 vCPUs, summing to 1.9 min.", "r²SCAN+U single point with band energies, 3 runs (14 atoms, 245 k-points, bands at 42 k-points, spin-polarised): 9 to 13 s each on 16 vCPUs (AMD EPYC), summing to 31 s.", "Together these used 38 vCPU-minutes."]}}